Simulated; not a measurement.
{"formula": "PbBrF", "space_group": "P4/nmm", "property": "the elastic constants, and the bulk, shear and Young's moduli", "method": {"name": "small strains, starting from the crystal as relaxed in vdW-DF3-opt2", "program": "VASP 6.6.1", "run_in": "vdW-DF3-opt2", "as_run": ["VASP strained the relaxed crystal, in vdW-DF3-opt2."], "by_quantity": ["bulk modulus: vdW-DF3-opt2, Hill's mean"], "in_general": "The cell is strained slightly along each independent direction, its atoms are relaxed, and the elastic constants are read from the stresses, in the ground state's own method and magnetic order. The moduli are Hill's means for a dense polycrystal at 0 K. They say how a perfect crystal gives at first, and nothing of when it yields or breaks. Our DFT code, VASP or ABINIT gives the forces and stresses, and our own scripts fit the constants to them. Outside our DFT code they also relax the atoms, and they correct VASP's stress for its cutoff."}, "notes": ["VASP strained the relaxed crystal, in vdW-DF3-opt2."], "structure": {"origin_choice": 2, "cell": {"a": 4.187, "c": 7.571}, "sites": [["Pb", "2c", 0.25, 0.25, 0.194], ["Br", "2c", 0.25, 0.25, 0.647], ["F", "2a", 0.75, 0.25, 0]], "relaxed_in": "vdW-DF3-opt2", "starting_structure": "a measured one from the Crystallography Open Database"}, "values": {"bulk_modulus_in_GPa": 47, "shear_modulus_in_GPa": 19, "Young's_modulus_in_GPa": 50}, "notes_on_the_results": {"notes": ["Elastic constants in GPa (atoms relaxed under strains of about 1%, x along a and y in the plane of a and b): C₁₁ = 77.9, C₁₂ = 41.9, C₁₃ = 38.7, C₃₃ = 48.9, C₄₄ = 20.7, C₆₆ = 30.6.", "A polycrystal, by Hill's mean: bulk modulus 47.4 GPa, shear modulus 18.7 GPa, Young's modulus 49.7 GPa, Poisson's ratio 0.33."]}, "run_times": {"this_calculation": ["The learned potential PET-OMat, finite-difference Hessian to precondition DFT's relaxation, 5 runs (6 atoms): 10 to 12 s each on 4 vCPUs (AMD EPYC), summing to 55 s.", "VASP, vdW-DF3-opt2 relaxation in a fixed cell for the elastic constants, 5 runs (6 atoms, 128 k-points, 2 steps): 62 s to 2.2 min each on 16 vCPUs, summing to 7.8 min.", "Together these used 2.2 vCPU-hours."]}}